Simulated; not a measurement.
{"formula": "Rb2NaEuCl6", "space_group": "Fm-3m", "property": "magnetic ground state among collinear orders", "method": {"name": "r²SCAN+rVV10", "program": "dft", "known_error": "On compounds whose moments are Eu's in our tests, it told rightly whether a magnet has a net moment or is an antiferromagnet in 40 of 65, gave a net moment to 25 of the 51 antiferromagnets, and gave moments to all 6 that have no magnetic order. Its competing phases and elements may have used any of our builds. Put on one zero, their energies agreed within 0.13 meV per atom in nine of ten, but about one magnetic run in fifty ended in another state."}, "notes": ["The moments are spins alone, and a site's is that within a sphere whose radius is about 0.4 of its atom's shortest bond.", "r²SCAN puts Eu's filled 4f levels too high, which narrows the gap of a compound of divalent Eu or closes it, and its volume can be 5% too small. It also binds trivalent Eu too weakly, by about 0.6 eV for each Eu atom beyond its usual error, in our test against measurement.", "Beside the open 4f shell of trivalent Ce, Eu or Yb, the gap in r²SCAN+rVV10 usually opens at the 4f levels, and was 4 to 8 times too narrow in our tests on five oxides."], "caution": "Some of these results are doubtful; see the notes after them.", "values": {"magnetic_order": "ferromagnetic", "kind_of_order_is_decided_in_this_method": false, "net_moment_μB_per_formula_unit": 6.0, "magnetisation_T": 0.23, "site_moments_μB": {"Eu": 6.1, "Cl": -0.03}, "list_of_orders_from_another_structure_or_filling": [{"order": "parallel spins", "energy_meV_per_magnetic_atom": 0}, {"order": "spins opposed in 1/3 of the Eu–Eu pairs at 7.47 Å", "energy_meV_per_magnetic_atom": 0.0}, {"order": "spins opposed in all of the Eu–Eu pairs at 7.47 Å", "energy_meV_per_magnetic_atom": 0.3}]}, "structure": {"cell": {"a": 10.631}, "sites": [["Rb", "8c", 0.25, 0.25, 0.25], ["Na", "4a", 0, 0, 0], ["Eu", "4b", 0.5, 0.5, 0.5], ["Cl", "24e", 0.2503, 0, 0]], "relaxed_in": "r²SCAN+rVV10", "starting_structure": "a calculated one from the Materials Project"}, "ground_state": {"method": "r²SCAN+rVV10", "program": "dft", "energy_above_hull_meV_per_atom": 40}, "notes_on_the_results": {"notes": ["By their coarse meshes of k-points, the list's energies can be several meV off.", "The runs in the list of orders had another structure, spin state or filling of the orbitals than the ground state, so their energies don't measure the coupling of its spins.", "Its Eu has a moment of about 6 μB, which marks it as trivalent, or nearly so. The real trivalent ion has no moment in its ground state, since its orbital moment, which is left out here, cancels its spin. r²SCAN+rVV10 also puts its one empty majority-spin 4f level at or just above the Fermi level, which closes any real gap or makes it far too narrow.", "The magnetic order is undecided, since the lowest states are too close to rank with confidence. One of them has opposed spins and no net moment, and the values are for another. The spins lie 7.5 Å or more apart and hardly couple, so they would be paramagnetic at all but the lowest temperatures.", "This is the lowest state found from ten collinear starts. The list's distances and energies, per Eu, are from rougher runs with fewer k-points, on one structure close to the final one. With the two compared states relaxed and with the full k-points, the best other state lies within 0.1 meV per Eu of it. In the rougher runs, an opposed order at +0.3 meV per Eu has a gap in r²SCAN+rVV10 that is 0.13 eV wider than parallel spins'.", "Parallel spins gain 245 meV per Eu on leaving the crystal's symmetry, under which the electrons share a degenerate level's orbitals equally. That comes from filling some of those orbitals rather than others, together with the distortion, and mostly from the filling if the atoms hardly move.", "Spin–orbit coupling, which the search of orders leaves out, splits an f shell's levels by itself, so the real crystal may gain nothing by distorting.", "A distortion to a lower symmetry strains the crystal by up to 1.2% and shifts atoms by up to 0.04 Å, which is averaged out in the structure that is given."]}}